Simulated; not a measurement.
{"material": "amorphous Si₃N₄", "defect": "interstitial N", "method": "These results are calculated by density functional theory, in the hybrid HSE06 unless a key names another functional. The film is modelled by 6 periodic cells, with no surface, which were chosen from 32 for a low energy, a wide gap and few dangling bonds. First learned NEP potentials quenched them from the melt at about 20 K/ps and a chosen density, with springs against gas molecules, and the learned PET-MAD-S 1.6 annealed those. r²SCAN then aged each by keeping whichever of over 100 local disturbances lowered it, and r²SCAN+rVV10 relaxed it to zero stress. Plain r²SCAN then relaxed its atoms once more. Each site is a random hollow of a cell. The film only relaxes about the defect, and isn't melted or annealed with it. The search can move the defect by a bond or more, and to another place at each charge. Our plane-wave PAW DFT code relaxed each charge at fixed volume and spin, first in r²SCAN (500 eV) from distorted starts and from the neighbouring charges' structures, and then in HSE06 (450 eV) from the best of those, at Γ. Spin–orbit coupling and zero-point motion are left out. Charged cells have Kumagai and Oba's correction, and vertical levels that of Gake et al., both in our own code, with the film's dielectric constants from perturbation theory in r²SCAN, at Γ in one to three of its cells.", "known_error": "In our tests, mostly on vacancies, H and main-group guests in oxides and nitrides, a site's thermodynamic level in HSE06 moved by 0.05 eV in VASP at the same structures (root mean square), by 0.2 in a cell four times as large, and by 0.2 with 60% more starts, which moved a mean of six sites by 0.1. Most hardly moved, and a few by 1 eV or more. Those starts moved HSE06's vertical levels by 0.4 eV, and formation energies in both HSE06 and r²SCAN by 0.2, apart from two sites in Si₃N₄. Where we compared them, HSE06's gaps of such cells lay from about 1.5 eV under measured ones (SiO₂ and AlN) to about 1 over (Nb₂O₅), so whether a level near an edge is in a real film's gap isn't settled.", "check_against_measurements": "We found no measured level of an identified defect in an amorphous nitride. In HSE06, eleven vertical levels in amorphous oxides were 0.9 eV from measured absorption, photoemission and detrapping energies (root mean square), which misses our bar of 0.6, though an absorption also has the attraction that these leave out. The error in a change was 1.2 eV, against 2.1 for predicting none. HSE06's thermodynamic levels in two silicate glasses failed against redox potentials in melts: under 80% of pairs were in order, and changes were worse than predicting none. A melt compensates each charge and these cells don't, and the errors follow the defect's charge, by about 1 eV for each unit.", "definitions": "A level is the Fermi level at which two relaxed charges are equal in energy, whatever barrier lies between them. A vertical level keeps the atoms of its first charge, and has no attraction between electron and hole. Each method's edges are its own highest filled and lowest empty levels of the same cell with nothing added. They can be tail states, and they and the film's own traps can lie on the miscoordinated atoms that a fast quench leaves. U is the level at which a charge gains an electron less that at which it loses one. It is given only at sites where every carrier is on or beside the defect, so its mean needn't be the difference of the mean levels. A carrier counts as spread if under about half of it lies in a sphere of 15 atoms' volume. So small a cell can't hold a shallow, hydrogen-like state. A state with no unpaired electron is spin-restricted. Each method has its own state of each charge, which is the lowest that it found, except that one with a spread carrier has to be 0.7 eV lower to count, and one with a carrier trapped elsewhere 0.5 eV. Charges that weren't tried can be lower, as the film itself can trap further carriers. A bond is any contact within 0.45 Å of the covalent radii's sum that no third atom bridges at over 80°. Formation energies have the Fermi level at the method's own valence edge, and exchange atoms with N₂ molecules. They leave out what the glass itself gained, where undoing the defect shows a gain. An atom's spin or share is that in its Voronoi cell.", "charges_tried": ["+1", "0", "−1", "−2", "−3"], "site": "2 of 6", "place_angstrom": [9.94, 6.04, 2.35], "the_host_cells_atoms_by_number_of_bonds_in_r2scan": {"N": {"2": 1, "3": 60, "4": 3}, "Si": {"4": 46, "5": 2}}, "structure_before_relaxing_made_from_the_r2scan_host": {"lattice_angstrom": [[10.619, -0.158, -0.106], [-0.158, 10.69, -0.141], [-0.106, -0.141, 10.479]], "positions_angstrom": {"N1": [0.55, 4.46, 7.62], "N2": [4.6, 6.64, 1.6], "N3": [0.06, 0.04, 9.48], "N4": [8.17, 7.61, 5.54], "N5": [5.01, 1.41, 7.91], "N6": [9.99, 6.92, 7.73], "N7": [3.79, 0.19, 2.84], "N8": [1.54, 6.43, 2.78], "N9": [5.34, 2.45, 2.53], "N10": [9.63, 4.79, 9.61], "N11": [8.57, 9.39, 0.23], "N12": [2.85, 2.61, 3.83], "N13": [8.96, 4.4, 1.33], "N14": [6.06, 8.9, 1.23], "N15": [9.39, 5.34, 3.94], "N16": [0.97, 1.73, 7.36], "N17": [8.9, 1.53, 7.37], "N18": [7.3, 2.91, 9.3], "N19": [1.65, 4.62, 5.12], "N20": [2.07, 8.1, 8.61], "N21": [0.48, 9.07, 1.73], "N22": [0.34, 3.34, 2.8], "N23": [2.88, 5.61, 7.9], "N24": [4.03, 3.67, 6.18], "N25": [1.42, 6.94, 6.08], "N26": [4.28, 9.87, 5.14], "N27": [3.47, 9.45, 0.34], "N28": [5.15, 1.53, 4.97], "N29": [1.36, 10.52, 4.1], "N30": [-0.05, 8.21, 4.43], "N31": [8.09, 2.64, 3.16], "N32": [10.11, 2.69, 4.92], "N33": [9.4, 1.93, 0.3], "N34": [3.03, 3.09, 8.62], "N35": [6.72, 2.96, 6.47], "N36": [8.3, 8.12, 2.8], "N37": [1.63, 1.11, 1.49], "N38": [6.93, 7.29, 7.66], "N39": [3.98, 5.3, 3.74], "N40": [2.85, 8.22, 4.15], "N41": [4.43, 7.19, 9.51], "N42": [4.89, 9.41, 8.45], "N43": [5.58, 4.73, 8.1], "N44": [5.77, 7.71, 4.06], "N45": [2.2, 6.57, 0.4], "N46": [4.1, 1.62, 0.25], "N47": [9.72, 0.06, 5.54], "N48": [6.36, 5.55, 5.37], "N49": [7.35, 0.08, 9.34], "N50": [6.81, -0.2, 6.52], "N51": [6.74, 5.3, 2.7], "N52": [0.83, 9.57, 6.78], "N53": [9.88, 0.44, 2.74], "N54": [7.0, 0.95, 1.13], "N55": [2.98, 3.95, 1.55], "N56": [4.83, 7.48, 6.45], "N57": [7.17, 5.92, -0.07], "N58": [9.87, 6.99, 0.83], "N59": [8.34, 4.55, 7.32], "N60": [5.41, 4.22, 0.36], "N61": [8.78, 9.35, 7.65], "N62": [2.68, 0.18, 8.81], "N63": [6.59, 10.54, 3.47], "N64": [0.72, 2.88, 10.04], "Si65": [0.19, 9.79, 5.16], "Si66": [4.62, 8.1, 0.63], "Si67": [0.58, 10.62, 2.52], "Si68": [3.36, 0.32, 1.18], "Si69": [1.91, 2.86, 2.38], "Si70": [5.16, 2.37, 6.41], "Si71": [6.01, 0.01, 8.06], "Si72": [3.22, 4.07, 4.69], "Si73": [8.54, 7.73, 7.23], "Si74": [5.89, 0.03, 5.09], "Si75": [6.84, 1.52, 2.72], "Si76": [4.31, 8.19, 5.04], "Si77": [7.69, 1.59, 10.31], "Si78": [8.51, -0.06, 6.72], "Si79": [5.98, 5.63, 1.19], "Si80": [5.6, 5.83, 3.87], "Si81": [3.21, 9.35, 9.07], "Si82": [0.13, 4.29, 4.31], "Si83": [1.45, 7.29, 4.33], "Si84": [6.7, 8.83, 2.92], "Si85": [3.69, 1.57, 9.02], "Si86": [9.71, 1.98, 3.33], "Si87": [8.93, 9.93, 9.21], "Si88": [9.95, 3.58, 0.15], "Si89": [8.23, 4.39, 2.87], "Si90": [1.65, 5.39, 6.66], "Si91": [4.47, 3.08, 1.15], "Si92": [3.94, 4.32, 7.79], "Si93": [1.3, 3.11, 8.44], "Si94": [10.22, 1.64, 6.21], "Si95": [6.99, 10.07, 0.37], "Si96": [4.25, 1.71, 3.57], "Si97": [9.39, 8.5, 1.46], "Si98": [3.05, 5.73, 2.02], "Si99": [9.09, 7.19, 4.14], "Si100": [6.51, 7.19, 5.89], "Si101": [0.37, 1.46, 0.15], "Si102": [1.14, 0.17, 8.07], "Si103": [8.85, 5.76, 0.32], "Si104": [7.93, 2.86, 7.65], "Si105": [2.77, 6.66, 9.3], "Si106": [0.94, 7.31, 1.36], "Si107": [5.31, 7.75, 8.09], "Si108": [6.71, 4.64, 6.7], "Si109": [2.96, 9.94, 4.0], "Si110": [6.38, 4.36, 9.57], "Si111": [0.9, 7.96, 7.35], "Si112": [9.78, 5.19, 8.0], "N113": [9.94, 6.04, 2.35]}}, "gap_in_hse06_ev": 4.48, "gap_in_r2scan_ev": 3.59, "levels": [{"charges": "+1/0", "above_valence_edge_in_hse06_ev": 1.12, "below_conduction_edge_in_hse06_ev": 3.36, "above_valence_edge_in_r2scan_ev": 0.52}, {"charges": "0/−1", "above_valence_edge_in_hse06_ev": 2.32, "below_conduction_edge_in_hse06_ev": 2.16, "above_valence_edge_in_r2scan_ev": 1.71}, {"charges": "−1/−2", "above_valence_edge_in_hse06_ev": 3.7, "below_conduction_edge_in_hse06_ev": 0.78, "above_valence_edge_in_r2scan_ev": 3.02, "notes_on_hse06": ["Here a carrier lies mainly on the film's atoms beyond the defect's first neighbours at charge −2, in a trap that the film has anyway or that the defect made, or the defect has moved."]}, {"charges": "−2/−3", "above_valence_edge_in_hse06_ev": 4.07, "below_conduction_edge_in_hse06_ev": 0.41, "above_valence_edge_in_r2scan_ev": 3.52, "notes_on_hse06": ["Here a carrier lies mainly on the film's atoms beyond the defect's first neighbours at charge −2 and −3, in a trap that the film has anyway or that the defect made, or the defect has moved."]}], "vertical_levels": [{"from_charge": "+1", "to_charge": "0", "above_valence_edge_in_hse06_ev": 2.3, "below_conduction_edge_in_hse06_ev": 2.18}, {"from_charge": "0", "to_charge": "+1", "above_valence_edge_in_hse06_ev": 0.12, "below_conduction_edge_in_hse06_ev": 4.35}, {"from_charge": "0", "to_charge": "−1", "above_valence_edge_in_hse06_ev": 3.47, "below_conduction_edge_in_hse06_ev": 1.01}, {"from_charge": "−1", "to_charge": "0", "above_valence_edge_in_hse06_ev": 1.21, "below_conduction_edge_in_hse06_ev": 3.27}], "u_by_charge_in_hse06_ev": {"0": 1.2}, "states_in_hse06": [{"charge": "+1", "unpaired_electrons": 0, "carriers": "on or beside the defect", "lowest_of_the_charges_tried_at_fermi_levels": "below 1.12 eV", "formation_energy_in_hse06_ev": -0.01, "formation_energy_in_r2scan_ev": 0.54, "correction_included_in_hse06_ev": 0.28, "bonds_of_the_added_N": "N at 1.23, Si at 1.80 Å", "N_atoms_that_moved_over_1.2_angstrom_and_may_have_moved_the_defect": 1, "new_bonds_between_anions": ["N15–N113 at 1.23 Å"], "other_minima": [{"uncorrected_energy_over_this_in_hse06_ev": 0.22, "unpaired_electrons": 0}, {"uncorrected_energy_over_this_in_hse06_ev": 0.89, "unpaired_electrons": 2}], "unpaired_electrons_tried_in_either_method": [0, 2], "starts": {"HSE06": 4, "r²SCAN": 20}, "largest_force_ev_per_angstrom": 0.014, "relaxed_positions_of_atoms_that_moved_over_0.15_angstrom": {"N4": [8.09, 7.79, 5.56], "N15": [9.14, 5.66, 3.83], "N19": [1.84, 4.5, 5.26], "N36": [8.24, 8.31, 2.76], "Si72": [3.37, 4.04, 4.71], "Si82": [0.49, 3.98, 4.42], "Si83": [1.31, 7.22, 4.36], "Si89": [8.1, 4.31, 2.77], "Si99": [8.94, 7.57, 4.13], "N113": [10.29, 5.43, 4.2]}}, {"charge": "0", "unpaired_electrons": 1, "carriers": "on or beside the defect", "lowest_of_the_charges_tried_at_fermi_levels": "above 1.12 eV and below 2.32 eV", "formation_energy_in_hse06_ev": 1.11, "formation_energy_in_r2scan_ev": 1.06, "bonds_of_the_added_N": "N at 1.33, Si at 1.73, Si at 2.12 Å", "N_atoms_that_moved_over_1.2_angstrom_and_may_have_moved_the_defect": 1, "new_bonds_between_anions": ["N15–N113 at 1.33 Å"], "atoms_with_most_spin": [{"atom": "N113", "spin": 0.48}, {"atom": "N15", "spin": 0.36, "from_the_added_atom_angstrom": 1.3, "bonds": "N at 1.33, Si at 1.83, Si at 1.88 Å"}], "unpaired_electrons_tried_in_either_method": [1, 3], "starts": {"HSE06": 1, "r²SCAN": 23}, "largest_force_ev_per_angstrom": 0.008, "relaxed_positions_of_atoms_that_moved_over_0.15_angstrom": {"N4": [8.07, 7.8, 5.56], "N15": [9.12, 5.68, 3.83], "N19": [1.86, 4.5, 5.26], "N36": [8.23, 8.29, 2.76], "N40": [2.7, 8.17, 4.24], "Si72": [3.38, 4.04, 4.7], "Si82": [0.46, 4.04, 4.44], "Si83": [1.22, 7.13, 4.36], "Si99": [8.92, 7.48, 4.12], "N113": [10.35, 5.45, 4.27]}}, {"charge": "−1", "unpaired_electrons": 0, "carriers": "on or beside the defect", "lowest_of_the_charges_tried_at_fermi_levels": "above 2.32 eV and below 3.70 eV", "formation_energy_in_hse06_ev": 3.43, "formation_energy_in_r2scan_ev": 2.77, "correction_included_in_hse06_ev": 0.13, "bonds_of_the_added_N": "N at 1.45, Si at 1.75, Si at 1.78 Å", "N_atoms_that_moved_over_1.2_angstrom_and_may_have_moved_the_defect": 1, "new_bonds_between_anions": ["N15–N113 at 1.45 Å"], "unpaired_electrons_tried_in_either_method": [0, 2], "starts": {"HSE06": 3, "r²SCAN": 23}, "largest_force_ev_per_angstrom": 0.006, "relaxed_positions_of_atoms_that_moved_over_0.15_angstrom": {"N4": [8.05, 7.81, 5.56], "N15": [10.39, 5.48, 4.42], "N19": [1.88, 4.49, 5.28], "N24": [4.19, 3.66, 6.19], "N36": [8.22, 8.28, 2.75], "N40": [2.67, 8.14, 4.24], "Si72": [3.38, 4.04, 4.7], "Si76": [4.19, 8.1, 5.01], "Si82": [0.43, 4.1, 4.48], "Si83": [1.14, 7.03, 4.37], "Si99": [8.91, 7.42, 4.12], "N113": [9.1, 5.71, 3.8]}}, {"charge": "−2", "unpaired_electrons": 1, "carriers": "some trapped elsewhere in the film", "lowest_of_the_charges_tried_at_fermi_levels": "above 3.70 eV and below 4.07 eV", "formation_energy_in_hse06_ev": 7.13, "formation_energy_in_r2scan_ev": 5.79, "correction_included_in_hse06_ev": 0.55, "bonds_of_the_added_N": "N at 1.45, Si at 1.75, Si at 1.78 Å", "N_atoms_that_moved_over_1.2_angstrom_and_may_have_moved_the_defect": 1, "new_bonds_between_anions": ["N15–N113 at 1.45 Å"], "atoms_with_most_spin": [{"atom": "Si95", "spin": 0.54, "from_the_added_atom_angstrom": 6.0, "bonds": "N at 1.76, N at 1.76, N at 1.78, N at 2.10 Å"}], "unpaired_electrons_tried_in_either_method": [1], "starts": {"HSE06": 2, "r²SCAN": 26}, "largest_force_ev_per_angstrom": 0.02, "relaxed_positions_of_atoms_that_moved_over_0.15_angstrom": {"N4": [8.06, 7.78, 5.55], "N14": [5.97, 8.85, 1.37], "N15": [10.4, 5.48, 4.42], "N19": [1.88, 4.48, 5.29], "N36": [8.25, 8.29, 2.78], "N40": [2.69, 8.13, 4.24], "N42": [4.83, 9.45, 8.31], "N49": [7.44, 0.22, 9.2], "Si72": [3.39, 4.03, 4.71], "Si76": [4.2, 8.09, 5.03], "Si82": [0.44, 4.11, 4.47], "Si83": [1.15, 7.04, 4.36], "Si95": [6.79, 9.97, 0.28], "Si99": [8.93, 7.41, 4.12], "N113": [9.11, 5.7, 3.79]}}, {"charge": "−3", "unpaired_electrons": 0, "carriers": "some trapped elsewhere in the film", "lowest_of_the_charges_tried_at_fermi_levels": "above 4.07 eV", "formation_energy_in_hse06_ev": 11.2, "formation_energy_in_r2scan_ev": 9.3, "correction_included_in_hse06_ev": 1.42, "bonds_of_the_added_N": "N at 1.45, Si at 1.75, Si at 1.79 Å", "N_atoms_that_moved_over_1.2_angstrom_and_may_have_moved_the_defect": 1, "new_bonds_between_anions": ["N15–N113 at 1.45 Å"], "trapped_pairs": [{"what": "a pair of electrons", "mainly_on": [{"atom": "Si95", "share": 0.4, "from_the_added_atom_angstrom": 5.9, "bonds": "N at 1.76, N at 1.83, N at 1.85 Å"}]}], "other_minima": [{"uncorrected_energy_over_this_in_hse06_ev": 0.93, "unpaired_electrons": 0, "carriers": "on or beside the defect"}], "unpaired_electrons_tried_in_either_method": [0], "starts": {"HSE06": 3, "r²SCAN": 12}, "largest_force_ev_per_angstrom": 0.032, "relaxed_positions_of_atoms_that_moved_over_0.15_angstrom": {"N2": [4.53, 6.62, 1.46], "N4": [8.09, 7.77, 5.55], "N8": [1.59, 6.49, 2.63], "N14": [5.95, 8.84, 1.56], "N15": [10.43, 5.47, 4.38], "N19": [1.89, 4.48, 5.27], "N26": [4.28, 9.74, 5.03], "N36": [8.28, 8.31, 2.81], "N39": [4.11, 5.27, 3.81], "N40": [2.71, 8.1, 4.23], "N42": [4.75, 9.47, 8.18], "N45": [2.11, 6.56, 0.27], "N49": [7.48, 0.28, 9.11], "Si66": [4.74, 8.2, 0.55], "Si72": [3.41, 4.04, 4.72], "Si76": [4.22, 8.05, 5.02], "Si82": [0.46, 4.1, 4.44], "Si83": [1.18, 7.03, 4.33], "Si95": [6.65, 9.81, 0.27], "Si98": [2.96, 5.8, 1.74], "Si99": [8.95, 7.4, 4.12], "Si109": [2.92, 9.79, 3.96], "N113": [9.13, 5.69, 3.77]}}]}